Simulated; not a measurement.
{"material": "amorphous B₂Ba₂O₅ on GaN", "family": "amorphous insulators on GaN and silicon carbide", "design": {"channel": "GaN", "host": "Ba", "guest": "B", "share": 0.5, "nitrogen": 0}, "what": "one cell of amorphous B₂Ba₂O₅", "formula": "Ba24B24O60", "method": "Quenched from the melt with the learned potential PET-MAD, which also gave the vibrations, and relaxed with its cell in r²SCAN (our DFT code). The gap with vibrations is from one snapshot, so its difference from the gap at rest is noisy. A gap is at Γ. It passes over one filled level for every 20 anions, and up to as many empty ones that are spread over fewer than ten atoms. The optical permittivity is from r²SCAN in VASP.", "check_against_measurements": {"summary": "Barriers for holes were compared with 18 photoemission values from three groups, mostly of simple oxides on GaN. A change of insulator within one group's values was 0.63 eV off, against 1.03 eV for predicting no change, but among the metal oxides alone it was hardly better than predicting no change. Barriers for electrons failed the same check (1.6 eV off, no better than no change), and oxynitrides, the interface's own dipole and the other properties are unchecked.", "properties": {"barrier for holes": {"bar": "missed, with an error in a change of 0.63 eV, where 0.5 was allowed and predicting no change gives 1.03", "least_change_taken_as_resolved": "0.65 eV"}}, "failed": {"barrier for electrons": "an error in a change of 1.63 eV, against a bar of 0.50 and 1.60 for predicting no change"}}, "known_limit": "Against 12 measured cases on GaN and SiC, ten of this method's conduction edges were within about 0.8 eV, as often high as low. MgO's was about 3 eV too low, and that of an oxide of Al and Ti 1.5 eV too high. So a change in the barrier for electrons between insulators was no better than predicting none.", "caveats": ["By our own rule, a cell is partly crystallised if its cations' strongest Bragg peak is over half a perfect crystal's. Glassy ones have 0.15 to 0.4 of it, and some lie between.", "The hybrid's gaps of these glasses can miss those of real films by about 2 eV either way. Silica's is 9.9 eV against a measured 8.9 (Afanas'ev and Stesmans, 2000), and MgO's barriers on GaN are 2.3 eV for holes and 0.1 for electrons, against a measured 1.2 and 2.8 (Supardan and colleagues, 2019)."], "quench_ps": 14.7, "partly_crystallised": false, "density_g_cm3": 4.185, "optical_permittivity_zz": 2.795, "gap_ev": {"r2scan": 3.449, "hse06": 4.411, "dielectric_dependent_pbe0": 6.114, "dielectric_dependent_pbe0_with_vibrations": 6.011}, "cations": {"B": {"anions_around": 2.917, "median_bond_angstrom": 1.377}, "Ba": {"anions_around": 7.042, "median_bond_angstrom": 2.764}}, "largest_force_left_ev_angstrom": 0.072, "structure_from_learned_potential": {"lattice_angstrom": [[12.181, 0.0, 0.0], [0.0, 12.181, 0.0], [0.0, 0.0, 12.181]], "sites_fractional": [["O", 0.0285, 0.5002, 0.4208], ["B", 0.2002, 0.1921, 0.9632], ["O", 0.1195, 0.1263, 0.0021], ["O", 0.8548, 0.2526, 0.9904], ["B", 0.0636, 0.56, 0.126], ["B", 0.9919, 0.0067, 0.6077], ["O", 0.9895, 0.1154, 0.6387], ["Ba", 0.2664, 0.5131, 0.982], ["B", 0.4411, 0.6845, 0.7247], ["O", 0.429, 0.7993, 0.306], ["O", 0.46, 0.9529, 0.185], ["Ba", 0.8083, 0.4379, 0.3426], ["B", 0.4074, 0.0559, 0.2], ["Ba", 0.2135, 0.558, 0.5701], ["O", 0.2334, 0.2855, 0.0153], ["O", 0.9314, 0.7203, 0.9105], ["B", 0.456, 0.7766, 0.9985], ["B", 0.0876, 0.2451, 0.3956], ["O", 0.4349, 0.1368, 0.1281], ["O", 0.3359, 0.07, 0.2837], ["O", 0.1202, 0.6542, 0.1321], ["O", 0.9911, 0.938, 0.2063], ["O", 0.0107, 0.4104, 0.5953], ["O", 0.7283, 0.2487, 0.4307], ["O", 0.7519, 0.8462, 0.2904], ["B", 0.1219, 0.7788, 0.3666], ["Ba", 0.1486, 0.2589, 0.6868], ["Ba", 0.2181, 0.0361, 0.4582], ["O", 0.3703, 0.7275, 0.0311], ["O", 0.8191, 0.3958, 0.8575], ["O", 0.2662, 0.0541, 0.6978], ["O", 0.558, 0.0905, 0.8395], ["O", 0.6992, 0.4594, 0.6203], ["B", 0.5024, 0.476, 0.1442], ["Ba", 0.1576, 0.83, 0.7568], ["Ba", 0.6562, 0.0106, 0.0153], ["Ba", 0.9879, 0.5359, 0.8066], ["O", 0.4056, 0.4376, 0.8332], ["O", 0.7986, 0.296, 0.1719], ["O", 0.255, 0.1652, 0.8616], ["Ba", 0.5528, 0.0236, 0.6364], ["O", 0.1573, 0.8731, 0.3041], ["B", 0.9422, 0.8292, 0.9346], ["Ba", 0.6312, 0.4691, 0.8357], ["O", 0.279, 0.9701, 0.8784], ["O", 0.2139, 0.4651, 0.7878], ["O", 0.0777, 0.1845, 0.303], ["O", 0.072, 0.6677, 0.6654], ["Ba", 0.025, 0.2918, 0.1123], ["B", 0.8825, 0.3135, 0.8933], ["O", 0.6646, 0.2301, 0.0419], ["Ba", 0.2937, 0.2804, 0.2445], ["B", 0.7514, 0.5583, 0.6021], ["B", 0.3193, 0.4292, 0.76], ["O", 0.4659, 0.3657, 0.3492], ["O", 0.1804, 0.7116, 0.4232], ["B", 0.076, 0.4967, 0.3136], ["Ba", 0.8838, 0.0782, 0.3618], ["O", 0.9767, 0.2834, 0.8415], ["B", 0.6833, 0.5708, 0.1049], ["O", 0.1787, 0.4654, 0.2954], ["O", 0.5952, 0.4956, 0.0823], ["Ba", 0.8245, 0.2679, 0.6546], ["Ba", 0.5991, 0.2207, 0.2519], ["O", 0.443, 0.5445, 0.4317], ["O", 0.8457, 0.8885, 0.9616], ["O", 0.9931, 0.311, 0.424], ["Ba", 0.6127, 0.6916, 0.3722], ["B", 0.6725, 0.1634, 0.4828], ["O", 0.1772, 0.2464, 0.4608], ["O", 0.7218, 0.5844, 0.2096], ["B", 0.0142, 0.4063, 0.4876], ["O", 0.495, 0.5311, 0.2464], ["O", 0.7627, 0.5977, 0.4947], ["O", 0.5774, 0.9162, 0.3388], ["B", 0.4643, 0.4766, 0.3476], ["B", 0.6431, 0.1599, 0.8046], ["Ba", 0.1913, 0.9384, 0.0689], ["B", 0.2691, 0.0559, 0.8103], ["B", 0.7669, 0.2639, 0.0689], ["B", 0.6828, 0.9326, 0.2859], ["O", 0.7473, 0.1186, 0.8044], ["O", 0.4202, 0.4135, 0.1087], ["O", 0.0545, 0.4922, 0.0392], ["Ba", 0.9272, 0.7491, 0.5556], ["B", 0.0423, 0.8775, 0.2759], ["O", 0.7036, 0.0308, 0.2378], ["O", 0.7936, 0.6185, 0.6894], ["Ba", 0.4504, 0.2502, 0.9441], ["O", 0.0167, 0.9765, 0.4996], ["O", 0.7305, 0.0803, 0.5318], ["O", 0.3435, 0.7047, 0.6978], ["O", 0.7231, 0.6237, 0.0167], ["B", 0.4831, 0.8886, 0.2781], ["Ba", 0.5152, 0.3635, 0.5644], ["O", 0.0079, 0.7838, 0.3396], ["O", 0.0422, 0.8808, 0.9357], ["O", 0.5589, 0.1654, 0.4889], ["Ba", 0.3021, 0.6506, 0.251], ["O", 0.3313, 0.3846, 0.6573], ["O", 0.5422, 0.8234, 0.9658], ["Ba", 0.9475, 0.0634, 0.8577], ["Ba", 0.8735, 0.7361, 0.146], ["Ba", 0.7287, 0.7446, 0.8496], ["O", 0.9753, 0.9244, 0.6841], ["O", 0.6148, 0.2594, 0.7573], ["O", 0.0042, 0.5258, 0.2286], ["O", 0.5402, 0.6675, 0.7485]]}, "structure_after_r2scan": {"lattice_angstrom": [[12.408, -0.059, 0.408], [-0.059, 12.36, -0.334], [0.408, -0.334, 11.703]], "sites_fractional": [["O", 0.0369, 0.5112, 0.445], ["B", 0.1987, 0.2048, 0.9593], ["O", 0.1121, 0.1428, 0.9913], ["O", 0.8501, 0.2506, 0.9866], ["B", 0.087, 0.5577, 0.1378], ["B", 0.9944, 0.9892, 0.5886], ["O", 0.9949, 0.1003, 0.6129], ["Ba", 0.2802, 0.5154, 0.9753], ["B", 0.4527, 0.6736, 0.7335], ["O", 0.395, 0.9348, 0.4166], ["O", 0.4563, 0.995, 0.2271], ["Ba", 0.7991, 0.4231, 0.3587], ["B", 0.3838, 0.0752, 0.1983], ["Ba", 0.2299, 0.5532, 0.572], ["O", 0.2311, 0.2944, 0.0211], ["O", 0.929, 0.729, 0.9255], ["B", 0.478, 0.7719, 0.0159], ["B", 0.0602, 0.2468, 0.3861], ["O", 0.4281, 0.1524, 0.131], ["O", 0.2797, 0.0782, 0.2398], ["O", 0.1607, 0.6378, 0.1449], ["O", 0.9911, 0.9075, 0.2], ["O", 0.015, 0.4097, 0.613], ["O", 0.7219, 0.2329, 0.4377], ["O", 0.7459, 0.837, 0.2836], ["B", 0.1175, 0.7775, 0.3725], ["Ba", 0.1466, 0.2563, 0.6771], ["Ba", 0.2036, 0.0354, 0.4434], ["O", 0.4006, 0.7145, 0.0543], ["O", 0.822, 0.3879, 0.8533], ["O", 0.2749, 0.0567, 0.6838], ["O", 0.5621, 0.0845, 0.8178], ["O", 0.7194, 0.4506, 0.5958], ["B", 0.4998, 0.4791, 0.1418], ["Ba", 0.1712, 0.8347, 0.7465], ["Ba", 0.6662, 0.0201, 0.9948], ["Ba", 0.9931, 0.5326, 0.8197], ["O", 0.4152, 0.4219, 0.8043], ["O", 0.7834, 0.3009, 0.1742], ["O", 0.2594, 0.1758, 0.8533], ["Ba", 0.4954, 0.0137, 0.6159], ["O", 0.1549, 0.8588, 0.2956], ["B", 0.9412, 0.8399, 0.9327], ["Ba", 0.643, 0.4629, 0.8337], ["O", 0.2809, 0.9847, 0.8714], ["O", 0.2238, 0.4515, 0.7826], ["O", 0.033, 0.1839, 0.2949], ["O", 0.0878, 0.6605, 0.6861], ["Ba", 0.0116, 0.3028, 0.1091], ["B", 0.8831, 0.309, 0.8882], ["O", 0.659, 0.234, 0.0372], ["Ba", 0.289, 0.3008, 0.248], ["B", 0.7635, 0.5536, 0.5988], ["B", 0.3244, 0.4117, 0.7415], ["O", 0.473, 0.3806, 0.3505], ["O", 0.1702, 0.7309, 0.4474], ["B", 0.096, 0.5108, 0.3368], ["Ba", 0.8664, 0.0449, 0.3561], ["O", 0.9812, 0.2822, 0.8374], ["B", 0.6848, 0.5602, 0.1063], ["O", 0.2026, 0.4976, 0.3287], ["O", 0.5974, 0.4885, 0.0801], ["Ba", 0.8297, 0.2551, 0.6408], ["Ba", 0.5927, 0.2086, 0.256], ["O", 0.4439, 0.5607, 0.4441], ["O", 0.8459, 0.9018, 0.9477], ["O", 0.9808, 0.3285, 0.4279], ["Ba", 0.6266, 0.6867, 0.3851], ["B", 0.6582, 0.1491, 0.483], ["O", 0.1549, 0.2478, 0.4373], ["O", 0.7215, 0.5695, 0.2138], ["B", 0.014, 0.4152, 0.5017], ["O", 0.4863, 0.5424, 0.2466], ["O", 0.7729, 0.608, 0.4971], ["O", 0.5653, 0.8852, 0.3261], ["B", 0.4647, 0.4897, 0.3537], ["B", 0.6484, 0.1527, 0.7859], ["Ba", 0.1735, 0.9674, 0.0707], ["B", 0.2724, 0.0658, 0.8013], ["B", 0.7579, 0.2667, 0.0665], ["B", 0.6702, 0.9141, 0.274], ["O", 0.7521, 0.1207, 0.7988], ["O", 0.4188, 0.4206, 0.1019], ["O", 0.0584, 0.5044, 0.0408], ["Ba", 0.9508, 0.7258, 0.5639], ["B", 0.043, 0.8529, 0.269], ["O", 0.6891, 0.0114, 0.2289], ["O", 0.8007, 0.602, 0.6979], ["Ba", 0.4535, 0.2474, 0.936], ["O", 0.0062, 0.948, 0.476], ["O", 0.7036, 0.0628, 0.527], ["O", 0.3567, 0.6947, 0.7148], ["O", 0.7254, 0.6151, 0.0162], ["B", 0.4668, 0.9413, 0.3273], ["Ba", 0.5256, 0.3561, 0.5705], ["O", 0.0115, 0.7621, 0.3341], ["O", 0.0406, 0.8894, 0.9269], ["O", 0.5463, 0.1586, 0.4792], ["Ba", 0.3173, 0.6793, 0.2722], ["O", 0.3284, 0.3642, 0.6321], ["O", 0.556, 0.828, 0.9779], ["Ba", 0.9512, 0.0648, 0.8451], ["Ba", 0.8753, 0.7151, 0.1443], ["Ba", 0.7344, 0.7437, 0.852], ["O", 0.9916, 0.9175, 0.6752], ["O", 0.6237, 0.2529, 0.745], ["O", 0.0331, 0.52, 0.2437], ["O", 0.5498, 0.6557, 0.7515]]}, "run_times": ["r²SCAN and HSE06 on the channel's crystal in our DFT code (4 atoms): 11 s on 16 vCPUs (Intel Xeon).", "melt, quench and vibrations of the glass with PET-MAD, 6 runs (108 atoms): 2,261 to 2,433 s each on 4 vCPUs (AMD EPYC).", "r²SCAN relaxation of the glass in our DFT code, 6 runs (108 atoms): 517 to 604 s each on 16 vCPUs (AMD EPYC).", "levels of the glass in our DFT code, once with HSE06 and twice with dielectric-dependent PBE0, 6 runs (108 atoms): 249 to 600 s each on 16 vCPUs (AMD EPYC, Intel Xeon).", "melt and quench of the insulator on the channel with PET-MAD, 10 runs (294 atoms): 1,033 to 1,606 s each on 16 vCPUs (AMD EPYC).", "r²SCAN relaxation of the stack in our DFT code, 10 runs (384 atoms): 572 to 1,933 s each on 16 vCPUs (AMD EPYC, Intel Xeon)."]}